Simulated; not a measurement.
{"formula": "LiCuVO4", "space_group": "Imma", "property": "relaxed structure and ground state", "method": {"name": "PBE", "program": "dft", "in_general": "The crystal is relaxed with density functional theory in a plane-wave PAW code, using PBE, a GGA functional, with spin. DFT starts from a learned potential's guess (PET-MAD or PET-OMat) where that lies near the starting structure, and from the starting structure too where the guess goes far. A few collinear magnetic orders are tried wherever a moment survives, and the relaxation keeps the starting symmetry unless such an order lowers it. All this is at 0 K, for perfectly ordered crystals, without zero-point energy, spin–orbit coupling, a Hubbard U or long-range dispersion forces."}, "structure": {"cell": {"a": 5.662, "b": 5.762, "c": 9.212}, "sites": [["Li", "4c", 0.25, 0.25, 0.25], ["Cu", "4a", 0, 0, 0], ["V", "4e", 0, 0.25, 0.617], ["O", "8h", 0, 0.0126, 0.722], ["O", "8i", 0.236, 0.25, -0.0047]], "relaxed_in": "PBE", "starting_structure": "a measured one from the Crystallography Open Database", "before_relaxation": {"space_group": "Imma", "cell": {"a": 5.662, "b": 5.809, "c": 8.758}, "sites": [["Li", "4c", 0.25, 0.25, 0.25], ["Cu", "4a", 0, 0, 0], ["V", "4e", 0, 0.25, 0.614], ["O", "8h", 0, 0.0164, 0.7252], ["O", "8i", 0.2352, 0.25, 0.0007]]}}, "values": {"volume_Å3_per_atom": 10.73, "density_g_per_cm3": 4.1, "formation_energy_eV_per_atom": -1.817, "band_gap_eV": 0.79, "least_direct_gap_eV": 0.79, "magnetic_order": "antiferromagnetic", "net_spin_moment_μB_per_formula_unit": 0.0, "largest_atomic_spin_moment_μB": 0.57}, "measured": ["Measured at an unlisted temperature: a = 5.662 Å, b = 5.809 Å and c = 8.758 Å (Acta Crystallographica C 45, 1205, 1989; COD 1000251). The relaxed volume is 4.3% larger. In the measured cell, the relaxed fractional coordinates put every atom within 0.05 Å of its measured place."], "notes_on_the_results": {"notes": ["Relaxed LiCuVO₄: space group Imma, 14 atoms in the primitive cell, 10.73 Å³ per atom, 4.10 g/cm³", "Neighbours: Li has 6 O (4 at 2.09 and 2 at 2.35 Å) [LiO₆ octahedron, uneven bonds, angles 84 to 96°]. Cu has 6 O (4 at 1.97 and 2 at 2.56 Å). V has 4 O (2 at 1.68 and 2 at 1.82 Å) [VO₄ tetrahedron]. O1 has 1 V at 1.68 Å, 2 Li at 2.09 Å and 1 Cu at 2.56 Å. O2 has 1 V at 1.82 Å, 2 Cu at 1.97 Å and 1 Li at 2.35 Å. The shortest Li–Li distance is 2.83 Å, Cu–Cu 2.88 Å, Li–Cu 3.06 Å, Cu–V 3.35 Å, Li–V 3.44 Å and V–V 3.60 Å.", "Formation energy: −1.817 eV per atom, from bcc Li (space group Im-3m), fcc Cu (space group Fm-3m), bcc V (space group Im-3m) and O₂ molecules.", "Magnetism: antiferromagnetic, with no net moment. Spins are opposed in half of the Cu–Cu pairs at 2.88 Å. The spins form (011) layers 2.4 Å apart, two up and two down. The moments within atomic spheres, whose radii are about 0.4 of each atom's shortest bond and so grow with it, are Cu ±0.57; O2 ±0.13 and 0.00 μB.", "This is the lowest state found from nine collinear starts. On the structure relaxed from parallel spins, rougher runs with fewer k-points give the states these energies in meV per Cu, by the share of Cu–Cu pairs that are opposed: this order (half at 2.89 Å, half at 5.38 Å and none at 5.67 Å), −14.2; half at 2.89 Å, half at 5.38 Å and all at 5.67 Å, −13.5; parallel, 0; none at 2.89 Å, all at 5.38 Å and none at 5.67 Å, +0.1; all at 2.89 Å, half at 5.38 Å and all at 5.67 Å, +0.9. With each relaxed and with the full k-points, this state lies 15.3 meV per Cu below parallel spins. The list leaves out further states, from +0.3 up.", "Band gap (PBE): 0.79 eV, direct. That is in the zone of the magnetic cell, which is twice as large as the crystal's primitive cell and folds its bands."]}, "run_times": {"this_calculation": ["PBE single point, 11 runs: from 6 s (14 atoms, 72 k-points, light settings) to 46 s (28 atoms, 54 k-points, spin-polarised, light settings) on 4 vCPUs (AMD EPYC), summing to 3.0 min.", "PBE single point, 5 runs (28 atoms, spin-polarised): from 10 s (64 k-points, light settings) to 29 s (128 k-points) on 16 vCPUs, summing to 76 s.", "PBE relaxation, 3 runs (spin-polarised): from 10 s (14 atoms, 5×5×5 k-mesh, 8 steps) to 16 s (28 atoms, 64 k-points, 6 steps) on 16 vCPUs, summing to 40 s.", "PBE single point with band energies, 2 runs (28 atoms, 128 k-points, spin-polarised): 21 s (bands at 18 k-points) and 36 s (bands at 131 k-points) on 16 vCPUs (AMD EPYC).", "Together these used 58 vCPU-minutes."]}}